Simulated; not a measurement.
{"formula": "Sr4PtAu", "space_group": "P4/mmm", "property": "plasma frequency and Fermi velocity", "method": {"name": "r²SCAN", "program": "The DFT code and BoltzTraP2 26.3.1", "known_error": "In our tests on 28 metals, its plasma frequencies missed the measured ones by 13% in the median and were mostly too high, most of all in the magnets Fe and FeSn, at 1.7 and 2.6 times the measured."}, "notes": ["BoltzTraP2 interpolated the bands from 105 irreducible k-points. The sums over the Fermi surface are at 300 K, without spin–orbit coupling. The plasma frequency is Drude's, unscreened. All electrons are taken to have one mean free path λ, which isn't calculated. Correlations that make electrons heavier are left out."], "values": {"plasma_frequency_eV": 3.08, "rms_fermi_velocity_1e5_m_per_s": 4.44, "resistivity_times_mean_free_path_1e-16_ohm_m2": 25.0, "lowest_plasma_frequency_eV": 3.0, "highest_plasma_frequency_eV": 3.23, "resistivity_times_mean_free_path_along_best_axis_1e-16_ohm_m2": 23.7, "resistivity_times_mean_free_path_along_worst_axis_1e-16_ohm_m2": 25.6}, "structure": {"cell": {"a": 5.291, "c": 7.506}, "sites": [["Sr", "4i", 0, 0.5, 0.2426], ["Pt", "1a", 0, 0, 0], ["Au", "1d", 0.5, 0.5, 0.5]], "relaxed_in": "r²SCAN", "starting_structure": "a calculated one from the Alexandria database"}, "ground_state": {"method": "r²SCAN", "program": "dft", "energy_above_hull_meV_per_atom": 39, "magnetic_order": "none"}, "notes_on_the_results": {"notes": ["The plasma frequency is 3.00 eV in the ab plane and 3.23 along c, with a root mean square of 3.08. On their own k-mesh, these sums have 0.64 states per eV and atom at the Fermi level.", "The resistivity times λ is 25.6 × 10⁻¹⁶ Ω m² in the ab plane and 23.7 along c, with a harmonic mean of 25.0."]}, "run_times": {"this_property": ["r²SCAN single point with band energies, 2 runs (6 atoms, 216 k-points): 13 s (bands at 50 k-points) and 17 s (bands at 105 k-points) on 4 vCPUs (AMD EPYC).", "r²SCAN single point with band energies (6 atoms, 216 k-points, bands at 320 k-points): 8 s on 16 vCPUs (AMD EPYC).", "BoltzTraP2, band interpolation and Boltzmann transport, 2 runs (6 atoms, 5 bands): 2 s (50 irreducible k-points) and 3 s (105 irreducible k-points) on 4 vCPUs (AMD EPYC).", "Together these used 4.5 vCPU-minutes."]}}